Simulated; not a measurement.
{"series": "The ions of MoHₙ, in the gas", "what_changes": "the number of H ligands, n", "about": "These values are gathered from the members' own records, and the series may have further members that aren't given here. A pair of members is compared in the methods that have both. The methods disagree on it if two put it in opposite orders, each by more than any stated margin, and it's otherwise too close to tell if one is within that margin. Signs are counted likewise. A percentage is null where the mean size is within the margin. Agreement between methods doesn't show that they're right.", "quantities": [{"quantity": "the vertical ionisation energy, in eV", "methods_and_checks": ["Single points in PySCF, in a triple-zeta basis with diffuse functions (quadruple zeta for CCSD(T)), on ωB97X-D3(BJ) structures, with a shared spin–orbit shift and, unless the value is vertical, zero-point energy. A member may never have been made. The check that follows covers only the members that are marked as within it. On 24 measured vertical ionisation energies of transition metals' compounds (d⁰ and d¹⁰ halides and oxides, metallocenes and two carbonyls), ωB97M-V is off by a mean of 0.22 eV (2.3%), which passes the limit of 5% that was set beforehand, as do its trends."], "members": [{"member": "MoH", "ωB97M-V": 7.49, "PBE0-D3(BJ)": 7.72, "r²SCAN-D4": 7.92, "B2GP-PLYP-D3(BJ)": 7.57, "CCSD(T)": 7.65}, {"member": "MoH2", "ωB97M-V": 8.18, "PBE0-D3(BJ)": 8.33, "r²SCAN-D4": 8.42, "B2GP-PLYP-D3(BJ)": 8.24, "CCSD(T)": 8.27}, {"member": "MoH3", "ωB97M-V": 8.85, "PBE0-D3(BJ)": 8.93, "r²SCAN-D4": 8.95, "B2GP-PLYP-D3(BJ)": 8.87, "CCSD(T)": 8.86}, {"member": "MoH4", "ωB97M-V": 9.39, "PBE0-D3(BJ)": 9.46, "r²SCAN-D4": 9.52, "B2GP-PLYP-D3(BJ)": 9.41, "CCSD(T)": 9.36}, {"member": "MoH5", "ωB97M-V": 8.97, "PBE0-D3(BJ)": 9.04, "r²SCAN-D4": 9.07, "B2GP-PLYP-D3(BJ)": 9.0, "CCSD(T)": 8.97}, {"member": "MoH6", "ωB97M-V": 10.63, "PBE0-D3(BJ)": 10.55, "r²SCAN-D4": 10.54, "B2GP-PLYP-D3(BJ)": 10.74, "CCSD(T)": 10.7}], "agreement": {"margin": 0.05, "all methods": {"on_each_member's_sign": {"agree": 6, "disagree": 0}, "on_each_pair's_order": {"agree": 15, "disagree": 0}}, "PBE0-D3(BJ) against ωB97M-V": {"on_each_member's_sign": {"agree": 6, "disagree": 0}, "on_each_pair's_order": {"agree": 15, "disagree": 0}, "mean_difference": 0.0867, "mean_absolute_difference_as_percent_of_the_mean_size": 1.3, "mean_absolute_difference_in_changes_between_members_as_percent_of_their_mean_size": 9.3}, "r²SCAN-D4 against ωB97M-V": {"on_each_member's_sign": {"agree": 6, "disagree": 0}, "on_each_pair's_order": {"agree": 15, "disagree": 0}, "mean_difference": 0.152, "mean_absolute_difference_as_percent_of_the_mean_size": 2.0, "mean_absolute_difference_in_changes_between_members_as_percent_of_their_mean_size": 15.7}, "B2GP-PLYP-D3(BJ) against ωB97M-V": {"on_each_member's_sign": {"agree": 6, "disagree": 0}, "on_each_pair's_order": {"agree": 15, "disagree": 0}, "mean_difference": 0.0533, "mean_absolute_difference_as_percent_of_the_mean_size": 0.6, "mean_absolute_difference_in_changes_between_members_as_percent_of_their_mean_size": 3.4}, "CCSD(T) against ωB97M-V": {"on_each_member's_sign": {"agree": 6, "disagree": 0}, "on_each_pair's_order": {"agree": 15, "disagree": 0}, "mean_difference": 0.05, "mean_absolute_difference_as_percent_of_the_mean_size": 0.7, "mean_absolute_difference_in_changes_between_members_as_percent_of_their_mean_size": 6.6}}}, {"quantity": "the adiabatic ionisation energy, in eV", "methods_and_checks": ["Single points in PySCF, in a triple-zeta basis with diffuse functions (quadruple zeta for CCSD(T)), on ωB97X-D3(BJ) structures, with a shared spin–orbit shift and, unless the value is vertical, zero-point energy. A member may never have been made. Each ion has the lowest form that any start reached. Other isomers weren't searched for, and may lie lower. The check that follows covers only the members that are marked as within it. On 23 measured adiabatic ionisation energies of transition metals' compounds (small oxides, carbonyls, Cp compounds and three monofluorides), ωB97M-V is off by a mean of 0.22 eV (2.9%), which passes the limit of 5% that was set beforehand, as do its trends."], "members": [{"member": "MoH", "ωB97M-V": 7.48, "PBE0-D3(BJ)": 7.71, "r²SCAN-D4": 7.92, "B2GP-PLYP-D3(BJ)": 7.56, "CCSD(T)": 7.65}, {"member": "MoH2", "note": "MoH2⁺ has 1 new H–H contact at a bonding distance (0.77 Å). So this value isn't comparable with an intact ion's.", "ωB97M-V": 7.0, "PBE0-D3(BJ)": 7.12, "r²SCAN-D4": 7.32, "B2GP-PLYP-D3(BJ)": 6.96, "CCSD(T)": 7.01}, {"member": "MoH3", "note": "MoH3⁺ has 1 new H–H contact at a bonding distance (0.78 Å). So this value isn't comparable with an intact ion's.", "ωB97M-V": 7.5, "PBE0-D3(BJ)": 7.54, "r²SCAN-D4": 7.73, "B2GP-PLYP-D3(BJ)": 7.45, "CCSD(T)": 7.48}, {"member": "MoH4", "note": "MoH4⁺ has 1 new H–H contact at a bonding distance (0.80 Å). So this value isn't comparable with an intact ion's.", "ωB97M-V": 7.93, "PBE0-D3(BJ)": 7.91, "r²SCAN-D4": 8.09, "B2GP-PLYP-D3(BJ)": 7.88, "CCSD(T)": 7.9}, {"member": "MoH5", "note": "MoH5⁺ has 2 new H–H contacts at a bonding distance (0.86 Å). So this value isn't comparable with an intact ion's.", "ωB97M-V": 7.37, "PBE0-D3(BJ)": 7.45, "r²SCAN-D4": 7.69, "B2GP-PLYP-D3(BJ)": 7.42, "CCSD(T)": 7.52}, {"member": "MoH6", "note": "MoH6⁺ has 3 new H–H contacts at a bonding distance (0.88, 0.89 Å). So this value isn't comparable with an intact ion's.", "ωB97M-V": 7.38, "PBE0-D3(BJ)": 7.53, "r²SCAN-D4": 7.84, "B2GP-PLYP-D3(BJ)": 7.55, "CCSD(T)": 7.67}], "agreement": {"margin": 0.05, "all methods": {"on_each_member's_sign": {"agree": 6, "disagree": 0}, "on_each_pair's_order": {"agree": 10, "disagree": 1, "too_close_to_tell": 4}}, "PBE0-D3(BJ) against ωB97M-V": {"on_each_member's_sign": {"agree": 6, "disagree": 0}, "on_each_pair's_order": {"agree": 12, "disagree": 0, "too_close_to_tell": 3}, "mean_difference": 0.1, "mean_absolute_difference_as_percent_of_the_mean_size": 1.4, "mean_absolute_difference_in_changes_between_members_as_percent_of_their_mean_size": 31.5}, "r²SCAN-D4 against ωB97M-V": {"on_each_member's_sign": {"agree": 6, "disagree": 0}, "on_each_pair's_order": {"agree": 11, "disagree": 1, "too_close_to_tell": 3}, "mean_difference": 0.322, "mean_absolute_difference_as_percent_of_the_mean_size": 4.3, "mean_absolute_difference_in_changes_between_members_as_percent_of_their_mean_size": 41.4}, "B2GP-PLYP-D3(BJ) against ωB97M-V": {"on_each_member's_sign": {"agree": 6, "disagree": 0}, "on_each_pair's_order": {"agree": 10, "disagree": 1, "too_close_to_tell": 4}, "mean_difference": 0.0267, "mean_absolute_difference_as_percent_of_the_mean_size": 1.0, "mean_absolute_difference_in_changes_between_members_as_percent_of_their_mean_size": 30.7}, "CCSD(T) against ωB97M-V": {"on_each_member's_sign": {"agree": 6, "disagree": 0}, "on_each_pair's_order": {"agree": 10, "disagree": 1, "too_close_to_tell": 4}, "mean_difference": 0.095, "mean_absolute_difference_as_percent_of_the_mean_size": 1.5, "mean_absolute_difference_in_changes_between_members_as_percent_of_their_mean_size": 44.9}}}, {"quantity": "the adiabatic electron affinity, in eV", "methods_and_checks": ["Single points in PySCF, in a triple-zeta basis with diffuse functions (quadruple zeta for CCSD(T)), on ωB97X-D3(BJ) structures, with a shared spin–orbit shift and, unless the value is vertical, zero-point energy. A member may never have been made. Each ion has the lowest form that any start reached. Other isomers weren't searched for, and may lie lower. The check that follows covers only the members that are marked as within it. On 36 measured adiabatic electron affinities of transition metals' compounds (mostly oxides and carbonyls, with only two halides), ωB97M-V is off by a mean of 0.20 eV (9.8%), which passes the limit of 12% that was set beforehand, as do its trends."], "members": [{"member": "MoH", "note": "The methods disagree on the spin of MoH⁻: the septet is lower in PBE0-D3(BJ) and r²SCAN-D4, by up to 0.05 eV. The relaxed MoH⁻ is taken as the quintet in every method. In the reference determinant of CCSD(T), MoH⁻ is a mixture of spins (⟨S²⟩ is 6.57, against 6.00 for a pure quintet), which makes CCSD(T) and B2GP-PLYP-D3(BJ) less sure.", "ωB97M-V": 0.53, "PBE0-D3(BJ)": 0.35, "r²SCAN-D4": 0.36, "B2GP-PLYP-D3(BJ)": 0.41, "CCSD(T)": 0.57}, {"member": "MoH2", "ωB97M-V": 1.02, "PBE0-D3(BJ)": 0.99, "r²SCAN-D4": 0.97, "B2GP-PLYP-D3(BJ)": 0.93, "CCSD(T)": 1.07}, {"member": "MoH3", "ωB97M-V": 1.15, "PBE0-D3(BJ)": 1.11, "r²SCAN-D4": 1.07, "B2GP-PLYP-D3(BJ)": 1.06, "CCSD(T)": 1.21}, {"member": "MoH4", "ωB97M-V": 1.28, "PBE0-D3(BJ)": 1.22, "r²SCAN-D4": 1.15, "B2GP-PLYP-D3(BJ)": 1.17, "CCSD(T)": 1.3}, {"member": "MoH5", "ωB97M-V": 1.6, "PBE0-D3(BJ)": 1.49, "r²SCAN-D4": 1.48, "B2GP-PLYP-D3(BJ)": 1.46, "CCSD(T)": 1.56}, {"member": "MoH6", "ωB97M-V": 1.54, "PBE0-D3(BJ)": 1.45, "r²SCAN-D4": 1.46, "B2GP-PLYP-D3(BJ)": 1.41, "CCSD(T)": 1.48}], "agreement": {"margin": 0.05, "all methods": {"on_each_member's_sign": {"agree": 6, "disagree": 0}, "on_each_pair's_order": {"agree": 14, "disagree": 0, "too_close_to_tell": 1}}, "PBE0-D3(BJ) against ωB97M-V": {"on_each_member's_sign": {"agree": 6, "disagree": 0}, "on_each_pair's_order": {"agree": 14, "disagree": 0, "too_close_to_tell": 1}, "mean_difference": -0.085, "mean_absolute_difference_as_percent_of_the_mean_size": 7.2, "mean_absolute_difference_in_changes_between_members_as_percent_of_their_mean_size": 14.1}, "r²SCAN-D4 against ωB97M-V": {"on_each_member's_sign": {"agree": 6, "disagree": 0}, "on_each_pair's_order": {"agree": 14, "disagree": 0, "too_close_to_tell": 1}, "mean_difference": -0.105, "mean_absolute_difference_as_percent_of_the_mean_size": 8.8, "mean_absolute_difference_in_changes_between_members_as_percent_of_their_mean_size": 11.2}, "B2GP-PLYP-D3(BJ) against ωB97M-V": {"on_each_member's_sign": {"agree": 6, "disagree": 0}, "on_each_pair's_order": {"agree": 14, "disagree": 0, "too_close_to_tell": 1}, "mean_difference": -0.113, "mean_absolute_difference_as_percent_of_the_mean_size": 9.6, "mean_absolute_difference_in_changes_between_members_as_percent_of_their_mean_size": 5.4}, "CCSD(T) against ωB97M-V": {"on_each_member's_sign": {"agree": 6, "disagree": 0}, "on_each_pair's_order": {"agree": 15, "disagree": 0}, "mean_difference": 0.0117, "mean_absolute_difference_as_percent_of_the_mean_size": 3.8, "mean_absolute_difference_in_changes_between_members_as_percent_of_their_mean_size": 12.6}}}, {"quantity": "the peak of the total cross section for ionisation by electrons, in Å²", "methods_and_checks": ["The binary-encounter-Bethe (BEB) model, on PySCF's Hartree–Fock orbitals with its threshold moved to DFT's ionisation energy, or on G₀W₀'s levels from ωB97X-D3(BJ). Both have core potentials beyond Ne. On 1 measured peak cross section of a transition metal's compound, BEB on Hartree–Fock's levels is off by 0.30 Å² (2.0%), but that is too few to judge."], "members": [{"member": "MoH", "BEB on Hartree–Fock's levels": 6.71, "BEB on G₀W₀'s levels": 7.72}, {"member": "MoH2", "BEB on Hartree–Fock's levels": 6.77, "BEB on G₀W₀'s levels": 7.75}, {"member": "MoH3", "BEB on Hartree–Fock's levels": 6.81, "BEB on G₀W₀'s levels": 7.77}, {"member": "MoH4", "BEB on Hartree–Fock's levels": 7.15, "BEB on G₀W₀'s levels": 7.74}, {"member": "MoH5", "BEB on Hartree–Fock's levels": 7.52, "BEB on G₀W₀'s levels": 8.38}, {"member": "MoH6", "BEB on Hartree–Fock's levels": 8.31, "BEB on G₀W₀'s levels": 8.89}], "agreement": {"BEB on G₀W₀'s levels against BEB on Hartree–Fock's levels": {"on_each_member's_sign": {"agree": 6, "disagree": 0}, "on_each_pair's_order": {"agree": 13, "disagree": 2}, "mean_difference": 0.83, "mean_absolute_difference_as_percent_of_the_mean_size": 11.5, "mean_absolute_difference_in_changes_between_members_as_percent_of_their_mean_size": 32.3}}}, {"quantity": "the mean static electronic polarisability, in Å³", "methods_and_checks": ["ωB97M-V without its VV10 term, in PySCF, with all electrons in x2c-TZVPPall and diffuse functions. The polarisability is the electronic part alone, from the dipole in small static fields. The check that follows covers only the members that are marked as within it. On 16 measured polarisabilities (of hydrides, halides, three metallocenes and OsO4), ωB97M-V is off by a mean of 0.31 Å³ (3.6%), which passes the limit of 6% that was set beforehand, as do its trends."], "members": [{"member": "MoH", "ωB97M-V": 10.1}, {"member": "MoH2", "ωB97M-V": 8.4}, {"member": "MoH3", "ωB97M-V": 7.57}, {"member": "MoH4", "ωB97M-V": 7.34}, {"member": "MoH5", "ωB97M-V": 7.39}, {"member": "MoH6", "ωB97M-V": 7.31}]}]}